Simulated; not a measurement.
{"formula": "Mg4Au", "space_group": "I4/m", "property": "orbital make-up of the electronic states", "method": {"name": "r²SCAN, with Löwdin's projections of the states", "program": "our DFT code", "known_error": "In our tests on 61 crystals, our DFT code and VASP agreed within 0.05 eV on a centre and 1 point on a share nine times in ten, but another choice of orbitals often changes a share by 10 to 60% of itself, and typically moves a centre by 0.1 eV, or by 0.3 for an early metal's d and 0.7 for a metal's p."}, "notes": ["Our DFT code projects the states on free atoms' orbitals, made orthogonal by Löwdin's method, and our own script averages over energy, so counts and shares are approximate.", "A shell's centre is the mean energy of the middle 80% of its filled states, over all its element's atoms, and its marks are the means around their 10% and 90% points. Its count includes its share of the bonds, so a formally empty shell has one too.", "Energies are from the Fermi level, and states are counted down to −12 eV. A shell may have gaps between its marks, so its centre is a mean and needn't be a level. Weight in a distant band can pull a mark far out, and the centre too.", "Densities of states are of both spins, and are converged to about 5%, except beside narrow peaks and in dips. Those at the Fermi level are averaged over about 0.1 eV, so beside a steep edge they take in its tail.", "These states are calculated without spin–orbit coupling, which would split Au 5d."], "caution": "Some of these results are doubtful; see the notes after them.", "structure": {"cell": {"a": 7.7, "c": 3.422}, "sites": [["Mg", "8h", 0.2232, 0.419, 0], ["Au", "2a", 0, 0, 0]], "relaxed_in": "r²SCAN", "starting_structure": "a calculated one from the Alexandria database"}, "values": {"filled_shells": {"Au 5d": {"electrons_per_atom": 9.8, "centre_eV": -5.32, "lower_mark_eV": -5.9, "upper_mark_eV": -4.5}}, "states_at_the_fermi_level_per_eV_per_atom": 0.33, "mean_states_per_eV_per_atom_in_ranges_from_the_fermi_level": {"−1.5 to 0 eV": 0.31, "−0.3 to 0 eV": 0.3, "0 to 0.3 eV": 0.33, "0 to 1.5 eV": 0.36}, "shares_at_the_fermi_level_percent": {"Au 5d": 3, "the rest": 97}, "states_at_the_fermi_level_per_eV_per_atom_of_its_element": {"Au 5d": 0.046}}, "ground_state": {"method": "r²SCAN", "program": "our DFT code", "energy_above_hull_meV_per_atom": 87, "magnetic_order": "none"}, "notes_on_the_results": {"notes": ["Within 1.5 eV of the Fermi level the density of states, per eV and atom and averaged over about 0.1 eV, is highest (0.40) at +0.75 eV. Within 1.5 eV of the Fermi level it is lowest (0.27) at −0.90 eV.", "The rest of the states lies in shells that aren't named, such as most elements' outer s, or in no orbital, as between the atoms. At the Fermi level it is so large that the named shells are a poor description. Most metals' empty p shells aren't projected on, so their neighbours' counts and shares take in part of that weight."]}, "run_times": {"this_property": ["Our DFT code, r²SCAN single point with density of states (5 atoms, 11×11×11 k-mesh, 21×21×21 k-mesh for the density of states): 11 s on 16 vCPUs (AMD EPYC)."]}}